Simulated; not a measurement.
{"property": "capture of carriers at a defect's level", "host": "α-Al₂O₃", "formula": "Al2O3", "space_group": "R-3c", "defect": "C on a site of Al next to C on a site of O", "symbol": "C_Al–C_O", "level": "(-2/-3)", "method": "Every value is calculated by DFT, and not measured, in our plane-wave PAW DFT code. Each is under its method's name: the screened hybrid HSE06; DD-r²SCAN, which is r²SCAN with a share of 1/ε∞ = 0.322 of unscreened exact exchange; the middle-range hybrid HISS; or plain r²SCAN, whose gap is too narrow. The cell has 190 sites, on r²SCAN's lattice, with one mean-value k-point and smooth cutoffs centred on 510 eV (HSE06 and HISS) and 540 eV (DD-r²SCAN and r²SCAN). Each charge's start came from a search of many sites, shapes and spins in r²SCAN and HSE06, on an earlier build. HSE06 relaxed those starts. To find two states that a downhill path joins, one charge's structure is then given the other charge and relaxed. Each method relaxed both states at those spins, and followed each along the line through the minima, with closed shells kept unpolarised. Lower electronic states were searched for at both minima's structures, and not at the other points. The points take a looser SCF tolerance than the default, which moved a test's energy by under 0.2 meV. Where the carrier leaves its orbital on the defect, the difference of the two curves is extended as a straight line. Levels have Kumagai and Oba's correction (Phys. Rev. B 89, 195205), and count from that method's own band edges. The ions beyond the cell are added, as a second vibration that a point charge displaces, to the relaxation energies, Huang–Rhys factors, light, barriers and cross-sections. Cross-sections follow Alkauskas, Yan and Van de Walle (Phys. Rev. B 90, 075202), on each method's anharmonic curves. All take HSE06's electron–phonon coupling with the bands within 26 meV of the edge, uncorrected for the cell's charge, and a point charge's Sommerfeld factor at HSE06's harmonic mean mass. That analysis is by our own code. There is no spin–orbit coupling, dispersion term, vibrational entropy or narrowing of the gap by vibrations.", "lab_check": {"result": "This kind missed most of the marks that were set before it was compared with measurements. Only its levels passed. The figures are HSE06's, mostly for Si, Ge and GaN, and no gate oxide or silicon nitride was checked.", "levels": "Passed in HSE06 and DD-r²SCAN, and missed in the other two. 55 of 57 were found, and missed by 0.13 eV on average (10% of the gap), and by up to 0.67. DD-r²SCAN's missed by 0.13, HISS's by 0.18 and r²SCAN's by 0.28. Differences within a host missed by 0.14 eV, which is 90% of their mean size, though those over 0.2 eV had the right sign in 93% of pairs. The only three in oxides (Ga₂O₃ and ZnO) were all about 0.4 eV too shallow (34 to 71% of their depth). HSE06's gaps of GaN and AlN are 8% too narrow, and the other hybrids' 5 to 16% too wide. Oxides' gaps may be further off.", "relaxation_energies": "Missed. 20 were too large by 0.17 eV on average (53% of the measured mean), as an offset and not a factor, and the other hybrids' were larger still. In GaN about 0.07 eV of that comes from how the measured ones are defined. Changes within a host were good to 28%, and those over 0.1 eV had the right sign in 96% of pairs. Ten phonon energies were 37% too low, largely as they leave out the ions beyond the cell.", "light": "Missed. All 16 energies were too low, by 0.45 eV on average (17%; DD-r²SCAN's missed by 12% and HISS's by 11%) and by up to 1.3 in ZnO, though changes over 0.2 eV within a host all had the right sign. Ten widths in GaN were within 11% on average, but their order was unreliable.", "cross_sections": "Missed badly. 30 of 44 got a value. The 16 that release under three times their relaxation energy were off by a median factor of 10, and by up to 10⁵. The other 14 were off by a median factor of about 6,000, and by up to 10¹⁰ or more, nearly all too low, as were all 7 at attractive centres.", "barriers": "Missed. The cross-sections' own had a value for only 11, which missed by 0.02 eV on average, or as much as their size. Of the 16 classical barriers on the curves, 8 were under 0.1 eV, and the rest were 0.12 to 2.3 eV. So a high barrier or a small cross-section here doesn't show that the real capture is slow."}, "known_error": "A random sample, of 69 levels of 25 defects, was repeated in HSE06 in a cell about twice as large, at one k-point. In gaps over 2 eV the levels moved by 0.3% of the gap on average, the relaxation energies by 1.5% of their mean and the barriers by 5% of theirs. In narrower gaps those were 1.3%, 7% and 27%, the last mostly in a few cases. Cross-sections typically moved under twofold, but at worst by over 10⁵ (in Ge). By the later, fuller set of those repeats, about one in nine distances between the minima, and one in seven Huang–Rhys factors, moved by 10% or more. Searching 26 crossings in all coordinates changed their barriers by about 20% of their mean, and lowered 5 by over 0.1 eV. In a small cell, VASP's HSE06 repeated 172 sums of the two relaxation energies to 0.3% of their mean in the wider gaps, and to 0.5% in the narrower. In one more it ended in another electronic state, and was 55% higher. A barrier that rests on an extended curve is rough. Searching 61 defects again, with three times the random moves, found a lower state at 7 of their 183 stable charges (4%).", "definitions": "Q is the mass-weighted distance along the straight line from the higher charge's minimum (x = 0) to the lower's (x = 1). A charge's relaxation energy is its energy at the other's structure above its own minimum. Its phonon energy is from the cell's curvature along Q about that minimum, and its Huang–Rhys factor counts the phonons in its relaxation. A barrier on the curves is the least classical energy at which the two states meet, with the carrier at its band's edge. Tunnelling or a crossing off the line can make a real activation energy far lower, and a repulsive centre's field adds to it. Marcus's is (released − λ)²/4λ, for the mean relaxation energy λ, where the two are within twofold. A capture is inverted if it releases more than the final charge's relaxation energy. Light's energies are vertical ones, between the level and that band's edge. They're given where they lie in the gap and both charges keep the carrier on the defect, and don't show that it glows. A width is at half height, for a Gaussian. It takes one vibration along the line for all those in the cell, and so is narrower than they would give wherever soft and stiff ones both take part. A cross-section is for direct capture by many phonons alone, into one final structure, and is the coefficient over √(3kT/m), with the density-of-states mass. It leaves out capture through excited or hydrogen-like states, other vibrations, Auger capture and light, so a real one can be far larger. The carrier is taken to be in its band, though many oxides trap holes by themselves. A host's atom between the sites, with an empty site beside it, has sometimes just swung aside by about 1 Å, with its bonds whole. A small v is a vacancy.", "notes_with_values_in_HSE06_unless_they_name_another_method": ["Some of these results are doubtful; see the notes after them."], "band_gap_eV": {"HSE06": 8.11, "DD-r²SCAN": 10.15, "HISS": 9.45, "r²SCAN": 7.15}, "level_above_valence_band_eV": {"HSE06": 5.71, "DD-r²SCAN": 6.71, "HISS": 6.3, "r²SCAN": 4.95}, "distance_between_the_minima_u½Å": {"HSE06": 3.17, "DD-r²SCAN": 3.28, "HISS": 3.3, "r²SCAN": 3.0}, "longest_move_of_an_atom_Å": {"HSE06": 0.52, "DD-r²SCAN": 0.53, "HISS": 0.53, "r²SCAN": 0.49}, "part_of_each_relaxation_energy_from_ions_beyond_the_cell_eV": 0.39, "states": [{"charge": -2, "net_spin_μB": 1, "structure_in_HSE06": "One C lies 0.72 Å from a 6-fold site of Al, with 1 C at 1.30 Å and 1 O at 1.42 Å. One C lies on a 4-fold site of O, with 1 C at 1.30 Å and 3 Al at 1.92 to 2.05 Å. Those two atoms are 1.30 Å apart.", "relaxation_energy_eV": {"HSE06": 1.67, "DD-r²SCAN": 1.73, "HISS": 1.83, "r²SCAN": 1.43}, "phonon_energy_meV": {"HSE06": 82, "DD-r²SCAN": 83, "HISS": 90, "r²SCAN": 66}, "Huang_Rhys_factor": {"HSE06": 19.0, "DD-r²SCAN": 20.0, "HISS": 20.0, "r²SCAN": 19.0}}, {"charge": -3, "net_spin_μB": 0, "structure_in_HSE06": "One C lies 0.63 Å from a 6-fold site of Al, with 1 C at 1.26 Å, 6 O at 2.31 to 2.97 Å and 5 Al at 2.38 to 2.96 Å. One C lies on a 4-fold site of O, with 1 C at 1.26 Å and 3 Al at 1.90 to 2.02 Å. Those two atoms are 1.26 Å apart. Only an atom's twelve nearest neighbours are counted, and others may be as near as the last.", "relaxation_energy_eV": {"HSE06": 3.17, "DD-r²SCAN": 3.5, "HISS": 3.46, "r²SCAN": 3.06}, "phonon_energy_meV": {"HSE06": 56, "DD-r²SCAN": 57, "HISS": 58, "r²SCAN": 56}, "Huang_Rhys_factor": {"HSE06": 53.0, "DD-r²SCAN": 58.0, "HISS": 57.0, "r²SCAN": 51.0}}], "electron_capture": {"reaction": "C_Al–C_O(-2) + e⁻ → C_Al–C_O(-3)", "centre": "repulsive", "energy_released_eV": {"HSE06": 2.4, "DD-r²SCAN": 3.44, "HISS": 3.14, "r²SCAN": 2.2}, "barrier_on_the_curves_eV": {"DD-r²SCAN": 0.0, "HISS": 0.02, "r²SCAN": 0.09}, "Marcus's_barrier_eV": {"HSE06": 0.0, "HISS": 0.02}, "absorbed_light_that_frees_the_carrier_eV": {"HSE06": 4.07, "DD-r²SCAN": 5.17, "HISS": 4.97, "r²SCAN": 3.63}, "direct_multiphonon_cross_section_at_300_K_cm²": {"HSE06": 1.3e-19, "DD-r²SCAN": 3.3e-18, "HISS": 2.2e-18, "r²SCAN": 1.4e-19}, "its_range_among_the_hybrids_in_decades": 1.4, "in_HSE06": {"coupling_eV_per_u½Å": 0.036, "coupling_taken_at": "C_Al–C_O(-3)", "Sommerfeld_factor_at_300_K": 0.00023, "coefficient_at_300_K_cm³_per_s": 2.5e-12, "cross_section_cm²": {"150 K": 6.9e-21, "450 K": 7.1e-19}, "its_activation_energy_near_300_K_eV": 0.11}}, "hole_capture": {"reaction": "C_Al–C_O(-3) + h⁺ → C_Al–C_O(-2)", "centre": "attractive", "energy_released_eV": {"HSE06": 5.71, "DD-r²SCAN": 6.71, "HISS": 6.3, "r²SCAN": 4.95}, "barrier_on_the_curves_eV": {"HSE06": "not found, as the level stops moving", "DD-r²SCAN": "not found, as the level stops moving", "HISS": "not found, as the level stops moving", "r²SCAN": "not found, as the level stops moving"}, "Marcus's_barrier_eV": {"HSE06": 1.12, "HISS": 1.26}, "emitted_light_eV": {"HSE06": 4.05, "DD-r²SCAN": 4.98, "HISS": 4.47, "r²SCAN": 3.52}, "its_width_at_0_K_eV": {"HSE06": 0.58, "DD-r²SCAN": 0.58, "HISS": 0.58, "r²SCAN": 0.58}, "no_cross_section": "The curves give none."}, "agreement_between_methods": {"the_level_lies": {"in the gap's upper half": "HSE06, DD-r²SCAN, HISS and r²SCAN"}, "the_electron's_capture_is": {"not inverted": "HSE06, DD-r²SCAN, HISS and r²SCAN"}, "the_hole's_capture_is": {"inverted": "HSE06, DD-r²SCAN, HISS and r²SCAN"}, "range_of_λ_among_the_hybrids_as_percent_of_its_mean": 9}, "atoms_in_HSE06": {"orbital_that_takes_the_carrier": "By Löwdin's projections at x = 0.4 and one k-point, which can make like atoms differ, it has 62% on C1 (mostly p), 14% on O1 (mostly p) and 6% on C2 (mostly p), and 1% on the half of the atoms that is furthest from the defect.", "bonds_and_near_distances_that_change_most_Å_from_-2_to_-3": ["O1–C1 1.422 → 2.309", "Al6–O1 1.966 → 1.744", "Al4–O1 2.038 → 1.824", "Al5–O1 1.981 → 1.803", "O4–Al4 2.036 → 2.176", "Al4–O5 1.857 → 1.979"], "columns": "atom | place at x = 0, in Å from the defect's middle | move to x = 1, in Å | moments at x = 0 and 1, in μB | Bader charges likewise", "nearest_atoms": ["C1 | -0.44 0.46 -0.13 | 0.42 -0.12 -0.29 | 0.57 0.00 | 0.26 -0.14", "C2 | 0.44 -0.46 0.13 | 0.18 -0.11 0.02 | 0.08 0.00 | -1.30 -1.53", "O1 | -1.82 0.61 0.16 | -0.41 0.05 0.02 | 0.10 0.00 | -1.48 -1.68", "Al1 | -0.34 -2.00 0.98 | -0.02 0.02 0.00 | 0.03 0.00 | 2.54 2.56", "Al2 | 1.96 -0.43 -1.23 | 0.09 -0.03 -0.04 | 0.02 0.00 | 2.56 2.57", "Al3 | 2.05 -0.56 1.40 | 0.05 -0.03 0.03 | 0.00 0.00 | 2.57 2.57", "O2 | 0.53 2.53 0.16 | 0.03 0.03 0.01 | 0.06 0.00 | -1.67 -1.69", "O3 | -1.15 -0.54 -2.26 | -0.01 -0.02 -0.06 | 0.01 0.00 | -1.70 -1.70", "Al4 | -2.62 -0.59 -1.28 | 0.08 0.12 0.07 | 0.01 0.00 | 2.59 2.59", "Al5 | -2.69 -0.61 1.46 | -0.06 0.07 -0.04 | 0.01 0.00 | 2.58 2.58", "Al6 | -2.62 2.21 0.97 | -0.03 -0.04 -0.04 | 0.01 0.00 | 2.59 2.59", "O4 | -4.10 -0.55 0.11 | -0.14 -0.07 0.02 | 0.00 0.00 | -1.72 -1.72", "O5 | -3.42 -2.07 -2.07 | 0.02 0.02 0.01 | 0.00 0.00 | -1.73 -1.73"]}, "curves_in_HSE06": {"columns": "x | Q in u½Å | the cell's energy in eV above its own minimum, of C_Al–C_O(-2) | of C_Al–C_O(-3). Brackets mark a point that the curve leaves out, as one charge's electrons are changing their state there or before it, and a dash one that wasn't obtained.", "points": ["-0.38 | -1.21 | 2.663 | (6.439)", "-0.32 | -1.00 | 1.543 | 5.205", "-0.23 | -0.72 | 0.632 | 4.096", "0.00 | 0.00 | 0.000 | 2.775", "0.20 | 0.63 | 0.151 | 2.093", "0.40 | 1.27 | 0.364 | 1.322", "0.60 | 1.90 | 0.591 | 0.615", "0.80 | 2.54 | 0.889 | 0.155", "1.00 | 3.17 | 1.273 | 0.000", "1.19 | 3.78 | 1.734 | 0.138", "1.40 | 4.43 | 2.380 | 0.599", "1.61 | 5.10 | 3.241 | 1.403", "1.83 | 5.79 | 4.398 | 2.608"]}, "host_crystal": {"primitive_cell_Å": ["-4.7596 0.0000 0.0000", "2.3798 -4.1219 0.0000", "-2.3798 1.3740 4.3321"], "supercell_matrix": [[-2, -3, -1], [0, 2, -1], [3, 0, -1]], "nearest_image_Å": 12.7, "means_over_directions_in_r²SCAN": {"optical_permittivity": 3.1, "static_permittivity": 10.1, "mean_longitudinal_optical_phonon_meV": 108}, "masses_of_one_band_and_valley_in_HSE06": {"electron": {"density_of_states": 0.38, "harmonic_mean": 0.38}, "hole": {"density_of_states": 2.1, "harmonic_mean": 0.9}}}, "notes_on_the_results": {"notes_with_values_in_HSE06_unless_they_name_another_method": ["C_Al–C_O(-2) is never the lowest charge (a negative U), by at least 0.64 eV: -1 and -3 are equal at 5.72 eV from the valence band's edge.", "This C_Al–C_O(-3) lies 0.64 eV above the lowest that was found at that charge, and so is metastable. The level between the two charges' lowest states is at 5.08 eV from the valence band's edge.", "At the other charge's structure C_Al–C_O(-3) has a lower electronic state than the one whose values are given: by 0.09 eV in DD-r²SCAN (net spin 0 μB).", "In HSE06, DD-r²SCAN, HISS and r²SCAN the level stops moving along the line before it reaches the valence band. An excited state, which an extended curve may follow, or other motions could still take it there, so this doesn't show that holes are captured slowly.", "In r²SCAN the curves leave out one or more points at or between the minima, from where the energy or slope breaks from their trend, so barriers beyond that are less sure."]}, "run_times": ["HSE06 relaxation and search for lower electronic states in our DFT code, 4 runs (190 atoms): 21 to 33 s each on one H100.", "HSE06 in our DFT code: both charges' relaxations, the points of both curves, and the searches for lower electronic states (190 atoms): 168 s on one H100.", "HSE06 relaxation of the perfect supercell, and band edges in the primitive cell, in our DFT code (190 atoms): 22 s on one H200.", "HSE06 electron–phonon couplings with the band edges in our DFT code (190 atoms): 115 s on one H100.", "DD-r²SCAN in our DFT code: both charges' relaxations, the points of both curves, and the searches for lower electronic states (190 atoms): 228 s on one H100.", "DD-r²SCAN relaxation of the perfect supercell, and band edges in the primitive cell, in our DFT code (190 atoms): 14 s on one H200.", "HISS in our DFT code: both charges' relaxations, the points of both curves, and the searches for lower electronic states (190 atoms): 244 s on one H100.", "HISS relaxation of the perfect supercell, and band edges in the primitive cell, in our DFT code (190 atoms): 28 s on one H200.", "r²SCAN in our DFT code: both charges' relaxations, the points of both curves, and the searches for lower electronic states (190 atoms): 748 s on 32 vCPUs (Intel Xeon 6975P-C).", "r²SCAN relaxation of the perfect supercell, and band edges in the primitive cell, in our DFT code (190 atoms): 12 s on 32 vCPUs (AMD EPYC)."]}